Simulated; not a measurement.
{"formula": "Ti4CoGa3", "space_group": "Pmm2", "property": "electric field gradients and quadrupole couplings", "method": {"name": "r²SCAN", "program": "dft", "known_error": "In our tests on 74 crystals, none a known magnet or with a U, 83 quadrupole couplings lay typically 10% from the measured ones, but small ones can be far off, and in four salts with nearly degenerate d orbitals Fe's Mössbauer splittings were mostly 1.6 to 3 times too large."}, "notes": ["The gradients are for atoms at rest. Vzz is the tensor's principal value of largest size. A coupling is the size of eQVzz/h, for the isotope's tabulated quadrupole moment Q (Stone, IAEA, INDC(NDS)-0833, 2021). A site's number counts its element's sites in the structure's order.", "The gradients are those of the magnetic state, whose order, uneven filling of the orbitals or slight distortion can give a site a gradient or an asymmetry that the structure's symmetry forbids. Where it makes a site's atoms differ, the largest is given. An NQR line leaves out the hyperfine field of that order, which would split it.", "The remaining notes are on the crystal's structure and ground state.", "r²SCAN puts the magnetic metals Cr, Fe and Co too low in energy beside many of their compounds, so one that has been made can seem unstable, most of all where that element is among its competing phases.", "r²SCAN can give a metal moments that are too large, or that the real one lacks, and can choose the wrong order."], "caution": "Some of these results are doubtful; see the notes after them.", "values": {"sites": {"Ti1": {"Vzz_1e21_V_per_m2": -2.25, "asymmetry": 0.93, "isotope": "49Ti", "quadrupole_coupling_size_MHz": 13.5, "highest_NQR_line_MHz": 2.62}, "Ti2": {"Vzz_1e21_V_per_m2": -2.88, "asymmetry": 0.78, "isotope": "49Ti", "quadrupole_coupling_size_MHz": 17.2, "highest_NQR_line_MHz": 3.45}, "Ti3": {"Vzz_1e21_V_per_m2": -2.78, "asymmetry": 0.65, "isotope": "49Ti", "quadrupole_coupling_size_MHz": 16.6, "highest_NQR_line_MHz": 3.39}, "Ti4": {"Vzz_1e21_V_per_m2": 2.54, "asymmetry": 0.15, "isotope": "49Ti", "quadrupole_coupling_size_MHz": 15.1, "highest_NQR_line_MHz": 3.24}, "Co": {"Vzz_1e21_V_per_m2": 2.22, "asymmetry": 0.86, "isotope": "59Co", "quadrupole_coupling_size_MHz": 22.6, "highest_NQR_line_MHz": 4.45}, "Ga1": {"Vzz_1e21_V_per_m2": 8.56, "asymmetry": 0.16, "Vzz_axis": "along a", "isotope": "69Ga", "quadrupole_coupling_size_MHz": 35.4, "highest_NQR_line_MHz": 17.8}, "Ga2": {"Vzz_1e21_V_per_m2": 5.0, "asymmetry": 0.51, "Vzz_axis": "along a", "isotope": "69Ga", "quadrupole_coupling_size_MHz": 20.7, "highest_NQR_line_MHz": 10.8}, "Ga3": {"Vzz_1e21_V_per_m2": 5.4, "asymmetry": 0.38, "Vzz_axis": "along a", "isotope": "69Ga", "quadrupole_coupling_size_MHz": 22.3, "highest_NQR_line_MHz": 11.4}}}, "structure": {"cell": {"a": 3.088, "b": 4.012, "c": 9.909}, "sites": [["Ti", "1a", 0, 0, 0], ["Ti", "1b", 0, 0.5, 0.3409], ["Ti", "1c", 0.5, 0, 0.5278], ["Ti", "1d", 0.5, 0.5, 0.8227], ["Co", "1a", 0, 0, 0.7654], ["Ga", "1b", 0, 0.5, 0.605], ["Ga", "1c", 0.5, 0, 0.2548], ["Ga", "1d", 0.5, 0.5, 0.0959]], "relaxed_in": "r²SCAN", "starting_structure": "a calculated one from the Alexandria database"}, "ground_state": {"method": "r²SCAN", "program": "dft", "energy_above_hull_meV_per_atom": 91, "magnetic_order": "antiferromagnetic", "kind_of_order_is_decided_in_this_method": false}, "notes_on_the_results": {"notes": ["By Löwdin's projections, Ga1's p orbital along the axis of Vzz holds 0.79 electrons, and the two across it 1.01 each on average; Ga2's p orbital along the axis of Vzz holds 0.79 electrons, and the two across it 0.87 each on average; Ga3's p orbital along the axis of Vzz holds 0.80 electrons, and the two across it 0.89 each on average. These counts move charge from anions to cations, so they compare only between sites with like neighbours, and to about 0.03 electron. In our tests such counts followed large changes of a gradient, but not always those of about 10%.", "At Ti1, Ti2, Ti3, Ti4 and Co, a coarser mesh of k-points may change the gradient by up to a quarter, or by 0.04 × 10²¹ V/m² where it is small.", "Where the asymmetry is near 1, Vzz's sign and axis say little.", "The remaining notes are on the crystal's structure and ground state.", "The magnetic order is undecided, since the lowest states are too close to rank with confidence."]}, "run_times": {"this_property": ["r²SCAN single point with electric field gradients, 2 runs (16 atoms, spin-polarised): 4.0 min (364 k-points) and 7.2 min (858 k-points) on 16 vCPUs (Intel Xeon).", "r²SCAN single point (16 atoms, 360 k-points, spin-polarised): 4.3 min on 16 vCPUs (Intel Xeon).", "Together these used 4.1 vCPU-hours."]}}